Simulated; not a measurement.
{"formula": "W2MoTe4Se2", "space_group": "P3m1", "property": "Seebeck coefficient against doping and temperature", "of": {"carriers": "holes"}, "method": {"name": "Boltzmann equation at a constant relaxation time, on r²SCAN's bands with spin–orbit coupling and without rVV10", "program": "The DFT code and BoltzTraP2 26.3.1", "known_error": "In our tests on 18 doped crystals with gaps under 1 eV in r²SCAN, it missed 76 measured coefficients by 24 μV/K in the median, and nine in ten by under 100. Our checks add no k-points between the lines that a note describes, so a value can occasionally be off by several times what they show, above all where many bands cross near an edge, as in a supercell."}, "notes": ["The undoped values hang on the gap, and the coefficient above all on the assumption that electrons and holes have the same relaxation time.", "Each mass is that of one parabolic band with as many holes and the same conductivity or Seebeck coefficient. Those are of the holes alone, and count the undoped crystal's own among them.", "While one sign of carrier conducts, the coefficient depends on how the relaxation time changes with energy, and not on its length. The second set of values has scattering in proportion to the density of states, which in doped crystals missed measurements by more, nearly always falling short, and sometimes had the wrong sign.", "Doping only moves the Fermi level in the static crystal's bands, which is crude at 10²¹ per cm³. Phonon drag and polarons are left out, and whether the crystal can be so doped or so heated isn't calculated.", "The remaining notes are on the crystal's structure and ground state.", "The ground state's two gaps alone don't show whether spin–orbit coupling has inverted the bands.", "With spin–orbit coupling a gap in r²SCAN+rVV10 is usually too narrow, unless the bands are inverted, so it needn't be nearer the real one than the gap without."], "caution": "Some of these results are doubtful; see the notes after them.", "values": {"net_doping_per_cm3": [1e+18, 1e+19, 1e+20, 1e+21], "seebeck_coefficient_microvolt_per_K": {"300 K": [305, 226, 54, 31], "600 K": [-68, 101, 106, 74], "900 K": [-93, -49, 131, 112]}, "seebeck_coefficient_with_scattering_by_density_of_states_microvolt_per_K": {"300 K": [320, 212, 32, -52], "600 K": [-26, 113, 65, -64], "900 K": [-72, -37, 71, -47]}, "seebeck_coefficient_by_axis_microvolt_per_K": {"a": {"300 K": [305, 226, 54, 29], "600 K": [-68, 101, 106, 72], "900 K": [-93, -49, 130, 111]}, "c": {"300 K": [326, 138, 5, null], "600 K": [null, null, null, null], "900 K": [null, null, null, null]}}, "conductivity_over_relaxation_time_1e18_per_ohm_m_s": {"300 K": [0.053, 0.43, 3.4, 10], "600 K": [0.51, 0.58, 2.9, 10], "900 K": [1.5, 1.4, 2.5, 10]}, "conductivity_over_relaxation_time_by_axis_1e18_per_ohm_m_s": {"a": {"300 K": [0.079, 0.64, 5.0, 15], "600 K": [0.77, 0.87, 4.3, 15], "900 K": [2.2, 2.1, 3.7, 15]}, "c": {"300 K": [0.00011, 0.00082, 0.0016, null], "600 K": [0.00043, null, null, null], "900 K": [null, null, null, null]}}, "undoped_seebeck_coefficient_microvolt_per_K": {"300 K": -90, "600 K": -90, "900 K": -98}, "undoped_seebeck_coefficient_with_scattering_by_density_of_states_microvolt_per_K": {"300 K": -10, "600 K": -46, "900 K": -76}, "undoped_seebeck_coefficient_by_axis_microvolt_per_K": {"a": {"300 K": -90, "600 K": -90, "900 K": -98}, "c": {"300 K": 409, "600 K": null, "900 K": null}}, "undoped_conductivity_over_relaxation_time_1e18_per_ohm_m_s": {"300 K": 0.033, "600 K": 0.52, "900 K": 1.5}, "undoped_conductivity_over_relaxation_time_by_axis_1e18_per_ohm_m_s": {"a": {"300 K": 0.049, "600 K": 0.78, "900 K": 2.3}, "c": {"300 K": 3.6e-05, "600 K": 0.00041, "900 K": null}}, "undoped_carriers_of_each_sign_per_cm3": {"300 K": 3.3e+17, "600 K": 5.8e+18, "900 K": 2e+19}, "fermi_level_below_the_valence_band_top_eV": {"300 K": [-0.07, -0.01, 0.11, 0.39], "600 K": [-0.1, -0.06, 0.09, 0.36], "900 K": [-0.1, -0.08, 0.05, 0.33]}, "conductivity_mass_in_electron_masses": {"300 K": [0.65, 0.66, 0.84, 2.8], "600 K": [0.79, 0.8, 0.98, 2.7], "900 K": [1.1, 1.1, 1.3, 2.8]}, "seebeck_mass_in_electron_masses": {"300 K": [0.58, 0.56, 0.39, 1.0], "600 K": [0.48, 0.48, 0.43, 1.3], "900 K": [0.52, 0.52, 0.54, 1.4]}, "highest_power_factor_over_relaxation_time_1e10_W_per_m_K2_s": {"300 K": 2.4, "600 K": 5.6, "900 K": 13}, "doping_at_that_power_factor_per_cm3": {"300 K": 2e+19, "600 K": 1e+21, "900 K": 1e+21}, "seebeck_coefficient_at_that_power_factor_microvolt_per_K": {"300 K": 172, "600 K": 74, "900 K": 112}, "with_a_coefficient_of_at_least_100_microvolt_per_K": {"highest_power_factor_over_relaxation_time_1e10_W_per_m_K2_s": {"600 K": 3.6}, "doping_at_that_power_factor_per_cm3": {"600 K": 6e+19}, "seebeck_coefficient_at_that_power_factor_microvolt_per_K": {"600 K": 136}}, "gap_of_these_bands_eV": 0.21}, "structure": {"cell": {"a": 3.451, "c": 21.482}, "sites": [["W", "1a", 0, 0, 0], ["W", "1a", 0, 0, 0.3481], ["Mo", "1b", "1/3", "2/3", 0.6654], ["Te", "1a", 0, 0, 0.5803], ["Te", "1a", 0, 0, 0.7505], ["Te", "1b", "1/3", "2/3", 0.0854], ["Te", "1b", "1/3", "2/3", 0.9146], ["Se", "1b", "1/3", "2/3", 0.2729], ["Se", "1b", "1/3", "2/3", 0.4233]], "relaxed_in": "r²SCAN+rVV10", "starting_structure": "a calculated one from the Alexandria database"}, "ground_state": {"method": "r²SCAN+rVV10", "program": "dft", "energy_above_hull_meV_per_atom": 52, "magnetic_order": "none"}, "notes_on_the_results": {"notes": ["The undoped crystal's own electrons and holes change the coefficient by 10 μV/K or more up to 10¹⁸ per cm³ at 300 K, up to 10¹⁹ at 600 K and up to 10²⁰ at 900 K, and the second set's often at heavier doping and lower temperature too. Those values, of which some even have their sign reversed, hang on the gap, and on giving electrons and holes the same relaxation time. r²SCAN usually makes a gap too narrow. HSE06 gives these bands a gap of 0.38 eV.", "The bands have a gap of 0.21 eV, against a gap of 0.47 eV without spin–orbit coupling.", "The sums count the calculated bands' states within 1.2 eV of the band edges, with BoltzTraP2's limit on the Fermi function's argument (fd._FD_XMAX) set to 60. For the second set, our script finds the mean squared velocity at each energy in bins of 0.005 meV, on up to eight randomly shifted k-meshes.", "BoltzTraP2 interpolated the bands from 480 k-points that symmetry leaves distinct, and misses further points near the edges by about 1 meV. The crystal's lattice planes lie up to 21.5 Å apart, so each k-point near a band edge was put on a line of 16 across the zone, at right angles to those planes. As a check, the sums were repeated with lines of half as many, and with a Fourier series that is smoother from one line to the next, and on a coarser mesh of the interpolated bands, each time with other random shifts. That changes the given tables of Seebeck coefficients and conductivities by 5% or less, with a coefficient's size taken as at least 86 μV/K and at most 500. Any that it changes by over 5%, or doesn't give, is null, as is an axis's coefficient wherever its conductivity is. So is any mass or power factor that rests on one, or itself changes by over 10%, or whose best doping isn't settled.", "The values without an axis are for grains of all orientations side by side. It can conduct under 5% as well along c as it does at best, so the coefficient there is of little use, and a few carriers of the other sign can set it.", "The highest power factor is sought among the dopings of 10¹⁷ to 10²¹ per cm³ that give the coefficient the carriers' own sign, and leave the Fermi level within 0.5 eV of the gap. At 600 and 900 K it is still rising at one of those limits. At 600 K its coefficient is under 100 μV/K in size, so the carriers' own conduction of heat would leave a poor thermoelectric.", "The remaining notes are on the crystal's structure and ground state.", "In r²SCAN+rVV10, a gap as narrow as this crystal's is often half the real one, or less."]}, "run_times": {"this_property": ["r²SCAN single point, 2 runs (9 atoms): 12 s (98 k-points) and 17 s (225 k-points) on 4 vCPUs (AMD EPYC).", "r²SCAN single point with band energies, 2 runs (9 atoms, 144 k-points): 17 s (bands at 14 k-points) and 33 s (bands at 78 k-points) on 4 vCPUs (AMD EPYC).", "r²SCAN+SOC single point with band energies, 3 runs (9 atoms, 144 k-points): from 15 s (bands at 27 k-points) to 26 s (bands at 38 k-points) on 16 vCPUs (AMD EPYC), summing to 64 s.", "r²SCAN+SOC single point with band energies, 2 runs (9 atoms, 144 k-points, bands at 210 k-points): 1.8 to 3.3 min each on 16 vCPUs (Intel Xeon).", "BoltzTraP2, band interpolation and Boltzmann transport, 4 runs (9 atoms, 18 bands): from 22 s (248 irreducible k-points) to 1.7 min (480 irreducible k-points) on 4 vCPUs (Intel Xeon), summing to 4.5 min.", "Together these used 2.0 vCPU-hours."]}}